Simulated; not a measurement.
{"formula": "ZnSiAsP", "space_group": "Cc", "property": "point defect", "of": {"defect": "Nb on Si's site"}, "method": {"name": "DD-RSH-CAM supercell at one k-point, with the atoms held where r²SCAN left them after a search in PBEsol, and corrected for its size", "program": "VASP 6.6.1, with our DFT code for the band gap and the permittivities, and pydefect 0.10.1 for the correction", "known_error": "Seventeen donors' levels were 0.19 eV from measured ones on average, but the six deeper than 0.1 eV were 0.4 off and the worst 1.7."}, "notes": ["Charges from +1 to −3 were calculated, in a supercell of 48 atoms whose images lie 10.2 Å apart. There, at one mean-value k-point, away from Γ, VASP relaxed 20 defect structures with PBEsol, and then, with r²SCAN, the best at each charge that the defect held. A relaxation stops, often at its first step in the second functional, once it is predicted to gain under 4 meV more in the first or 8 meV in the second, and that gain is counted. One that runs out of steps may have up to 50 meV left. The size correction (after Kumagai and Oba) uses a static permittivity of 11.8 to 12.0 by axis.", "VASP then ran DD-RSH-CAM on three of the defect's structures and on the perfect cell, with the atoms held. Those are the states that were stable in r²SCAN or might become so, with any other spin that lay lowest in PBEsol but that neither of the two could hold, and the hybrid hasn't tested any other charge. The valence-band top is the perfect cell's highest level, moved by r²SCAN's step from its k-point to the true top, and the gap of 1.8 eV is DD-RSH-CAM's by our DFT code. DD-RSH-CAM's share of exact exchange falls from 100% at short range to 10% at long range, which is the inverse of the crystal's electronic permittivity, and is half way between at 0.4 Å.", "Where Nb has a partly filled d or f shell, its levels are less sure, since its structures and spins come from semilocal functionals, and a hybrid too can misplace such a shell.", "Each charge's spin was chosen at a k-point that splits degenerate levels, and in PBEsol unless another came close there, so a higher one may be the true one. Only the nearest neighbours are listed, so longer bonds may be left out.", "The remaining notes are on the crystal's structure and ground state.", "The gap in r²SCAN is typically 20 to 30% too narrow, by our tests."], "values": {"host_band_gap_eV": 1.84, "stable_charges": [1, 0, -1], "transition_levels": [{"charges": "+1/0", "above_valence_band_eV": 0.48, "below_conduction_band_eV": 1.36}, {"charges": "0/-1", "above_valence_band_eV": 1.3, "below_conduction_band_eV": 0.54}]}, "structure": {"cell": {"a": 7.771, "b": 7.766, "c": 6.576, "beta": 125.75}, "sites": [["Zn", "4a", 0, 0.1338, 0], ["Si", "4a", 0.0137, 0.3803, 0.4998], ["As", "4a", 0.1403, 0.1307, 0.7499], ["P", "4a", 0.1256, 0.3842, 0.2502]], "relaxed_in": "r²SCAN", "starting_structure": "a calculated one from the Open Quantum Materials Database"}, "ground_state": {"method": "r²SCAN", "program": "our DFT code", "energy_above_hull_meV_per_atom": 4, "magnetic_order": "none"}, "notes_on_the_results": {"notes": ["As the Fermi level rises through the gap, the defect's charge goes from +1 to 0, then −1. (+1/0) lies 0.48 eV above the valence-band top and 1.36 eV below the conduction-band bottom. (0/−1) lies 1.30 eV above the valence-band top and 0.54 eV below the conduction-band bottom.", "Counting from the valence-band top, the study from r²SCAN's energies, in HSE06's gap of 1.8 eV, has (+1/0) at 0.57 eV; (0/−1) at 1.30 eV. That puts (+1/0) 1.24 eV and (0/−1) 0.50 eV below HSE06's conduction-band bottom.", "At a charge of +1, it has 2 P at 2.40 Å and 2 As at 2.48 Å, where Si had 2 P at 2.26 Å and 2 As at 2.36 Å. At a charge of 0, with one unpaired electron and 83% of the atoms' spin on one Nb, it has 2 P at 2.41 Å and 2 As at 2.50 Å, where Si had 2 P at 2.26 Å and 2 As at 2.36 Å. At a charge of −1, with two unpaired electrons and 85% of the atoms' spin on one Nb, it has 2 P at 2.44 Å and 2 As at 2.52 Å, where Si had 2 P at 2.26 Å and 2 As at 2.36 Å."]}, "run_times": {"this_property": ["Our DFT code, r²SCAN DFPT permittivity and Born charges with their ground state (8 atoms, 128 k-points, 432-point k-mesh for the density and further k-points of its own for the field's response): 2.7 min on 16 vCPUs (Intel Xeon).", "Our DFT code, RPA@r²SCAN dielectric matrix at one q-point with its ground state (8 atoms, 4 k-points, 672 empty bands, 150 eV screening cutoff): 18 s on 16 vCPUs (AMD EPYC).", "Our DFT code, DD-RSH-CAM single point (8 atoms, 100 k-points): 60 s on 16 vCPUs (AMD EPYC).", "Our DFT code, DD-RSH-CAM's screened stand-in single point with band energies (8 atoms, 100 k-points, bands at 3 k-points): 99 s on 16 vCPUs (AMD EPYC).", "Our DFT code, r²SCAN single point (8 atoms, 60 k-points): 10 s on 4 vCPUs (AMD EPYC).", "Our DFT code, HSE06 single point with band energies (8 atoms, 100 k-points, bands at 3 k-points): 83 s on 16 vCPUs (AMD EPYC).", "Our DFT code, r²SCAN single point with band energies (8 atoms, 128 k-points, bands at 4 k-points): 17 s on 4 vCPUs (AMD EPYC).", "Our DFT code, r²SCAN DFPT Γ-point phonons, permittivity and Born charges with their ground state (8 atoms, 128 k-points, 432-point k-mesh for the density and further k-points of its own for the field's response): 75 s on 16 vCPUs (AMD EPYC).", "pydefect, finite-size charge corrections, 26 runs: 2 to 3 s each on 4 vCPUs, summing to 55 s.", "Its runs, timed or not, include those on the perfect crystal, and the semilocal search for the defect's structures."]}}